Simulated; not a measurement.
{"formula": "BaAg2GaSn", "space_group": "Imm2", "property": "relaxed structure and formation energy", "method": {"name": "r²SCAN", "program": "dft", "known_error": "On alloys and other crystals with few anions or none in our tests, it missed measured formation enthalpies by 0.05 eV per atom and volumes by 1.5% on average. Its competing phases and elements may have used any of our builds. Put on one zero, their energies agreed within 0.13 meV per atom in nine of ten, but about one magnetic run in fifty ended in another state."}, "notes": ["A learned potential took the relaxation's first steps, and DFT finished it. No distortion of lower symmetry was looked for, except any that an order of spins or orbitals brings, so the crystal may be unstable against one.", "The values with spin–orbit coupling rest on a further run, with no atom moved. All the others leave it out.", "The hull is built from a list of measured and predicted phases of these elements, in the same method. Most of those were relaxed by a learned potential and then loosely by DFT, which in a few left the potential's cell as it was.", "In our tests the cohesive energies of 22 transition metals missed by 0.4 eV per atom on average, and a compound carries its elements' errors in proportion.", "The states at the Fermi level are averaged over about 0.1 eV.", "A label such as Ag1 counts that element's sites, in the structure's order.", "The formation energy is relative to bcc Ba, fcc Ag, α-Ga and grey Sn.", "Our list of phases has no other structure of this formula, so none was compared.", "r²SCAN puts grey tin, the reference for Sn, about 0.1 eV per atom too far below white tin, the metal (against the real difference in Mehl et al., arXiv:2010.07168). So a metal's formation energy can be about 0.1 eV too high for each Sn atom, as our fit to measured intermetallics also finds, with a wide scatter. That changes its energy above the hull only where elemental Sn is a competing phase."], "values": {"formation_energy_eV_per_atom": -0.379, "energy_above_hull_meV_per_atom": 34, "cohesive_energy_eV_per_atom": 3.15, "band_gap_eV": 0.0, "states_at_fermi_level_per_eV_per_atom": 0.33, "unenhanced_sommerfeld_coefficient_mJ_per_K2_per_mol_of_atoms": 0.79, "density_g_per_cm3": 7.15, "volume_Å3_per_atom": 25.15, "magnetic_order": "none", "formation_energy_with_spin_orbit_eV_per_atom": -0.379, "band_gap_with_spin_orbit_eV": 0.0, "states_at_fermi_level_with_spin_orbit_per_eV_per_atom": 0.34, "dimensions_of_bonding": 3, "is_polar": true, "nearest_neighbours_Å": {"Ag–Ga": 2.64, "Ga–Sn": 2.79, "Ba–Ag": 3.48}, "neighbours": {"Ba": "8 Ag (2 at 3.48, 4 at 3.57 and 2 at 3.92 Å), 4 Ga at 3.57 Å and 4 Sn (2 at 3.64 and 2 at 3.75 Å)", "Ag1": "1 Ga at 2.64 Å, 2 Sn at 2.82 Å, 2 Ag at 2.92 Å and 4 Ba at 3.57 Å", "Ag2": "2 Ga at 2.71 Å, 2 Ag at 2.92 Å, 4 Sn at 3.33 Å and 4 Ba (2 at 3.48 and 2 at 3.92 Å) [distorted cuboctahedron]", "Ga": "3 Ag (1 at 2.64 and 2 at 2.71 Å), 2 Sn at 2.79 Å and 4 Ba at 3.57 Å", "Sn": "2 Ga at 2.79 Å, 6 Ag (2 at 2.82 and 4 at 3.33 Å) and 4 Ba (2 at 3.64 and 2 at 3.75 Å) [distorted cuboctahedron]"}, "lowest_mixture_of_other_formulas": [{"formula": "Ba2AgSn3", "space_group": "Fddd", "share_of_atoms": 0.3, "formation_energy_eV_per_atom": -0.662, "structure_is_by_analogy": true}, {"formula": "Ag", "share_of_atoms": 0.3}, {"formula": "BaGa4", "space_group": "I4/mmm", "share_of_atoms": 0.25, "formation_energy_eV_per_atom": -0.509, "structure_is_from": "the Materials Project"}, {"formula": "BaAgSn", "space_group": "Imm2", "share_of_atoms": 0.15, "formation_energy_eV_per_atom": -0.583, "structure_is_from": "OQMD"}], "energy_above_that_mixture_meV_per_atom": 34}, "structure": {"cell": {"a": 4.615, "b": 4.773, "c": 11.417}, "sites": [["Ba", "2a", 0, 0, 0], ["Ag", "2a", 0, 0, 0.3845], ["Ag", "2b", 0, 0.5, 0.7279], ["Ga", "2a", 0, 0, 0.6155], ["Sn", "2b", 0, 0.5, 0.2532]], "relaxed_in": "r²SCAN", "before_relaxation": {"source": "a calculated one from the Alexandria database", "space_group": "Imm2", "cell": {"a": 4.695, "b": 4.811, "c": 11.44}, "sites": [["Ba", "2a", 0, 0, 0], ["Ag", "2a", 0, 0, 0.384], ["Ag", "2b", 0, 0.5, 0.7299], ["Ga", "2a", 0, 0, 0.6149], ["Sn", "2b", 0, 0.5, 0.2522]]}}, "notes_on_the_results": {"notes": ["No lower state came from starting with parallel spins."]}, "run_times": {"relaxation_and_ground_state": ["The learned potential PET-MAD, first guess at the structure, which DFT may not use (5 atoms): 12 s on 4 vCPUs (AMD EPYC).", "r²SCAN single point, 5 runs (5 atoms): from 9 s (243 k-points, light settings) to 29 s (864 k-points) on 4 vCPUs (AMD EPYC), summing to 84 s.", "r²SCAN relaxation (5 atoms, 320 k-points, 6 steps): 22 s on 4 vCPUs (AMD EPYC).", "r²SCAN single point with band energies (5 atoms, 432 k-points, bands at 258 k-points): 41 s on 4 vCPUs (AMD EPYC).", "r²SCAN single point with density of states (5 atoms, 147 k-points, 1,176-point k-mesh for the density of states): 24 s on 4 vCPUs (AMD EPYC).", "r²SCAN+SOC single point with density of states (5 atoms, 147 k-points, 1,176-point k-mesh for the density of states): 25 s on 16 vCPUs (AMD EPYC).", "Together these used 19 vCPU-minutes."]}}